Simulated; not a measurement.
{"property": "XPS core-level shifts at a defect", "host": "germanium", "formula": "Ge", "space_group": "Fd-3m", "defect": "Y on a site of Ge", "symbol": "Y_Ge(+1)", "charge": 1, "series": ["Core-level shifts of Y in germanium", "Core-level shifts of the host's atoms around a guest on a site of Ge in germanium"], "method": "Every value is calculated by DFT, and not measured, in the plane-wave PAW program VASP 6.6.1. The cell has 216 sites, on the measured lattice (at 298 K, doi:10.1107/S0021889875010965), with one mean-value k-point, a cutoff of 410 eV, a finer grid for the density than usual and the PAW files Ge_GW and Y_sv. The Ge that gets a hole has Ge_d_GW instead, whose d shell is in the valence, both with the hole and without, but not in the relaxation or the table of atoms. The start is the lowest state of this charge in an earlier search of many sites, shapes and spins, in r²SCAN and HSE06. Its relaxation is in the meta-GGA r²SCAN, as a closed shell. That state's bonds, charges and core levels are used to choose at most three atoms, within 5.5 Å of the defect. On that structure, r²SCAN, the screened hybrid HSE06 and the GGA PBEsol give each one's binding energy as the difference of two total energies (ΔSCF), without and with a whole core hole. Its electron leaves the cell, the valence electrons relax, and the atoms and the other core electrons are held. The hole has no spin, and there is no spin–orbit coupling. Such an energy holds a constant of the PAW file, so only its shift is given, from a reference in the same supercell. Our own code aligns each cell with the perfect one by its far atoms' core levels, and takes out the potential of a charged defect's images, as Kumagai and Oba's point charges (Phys. Rev. B 89, 195205) in the crystal's calculated static permittivity. Bader charges are from critic2, with the smooth valence density summed in the whole density's basins, so they can differ from all-electron ones. The warm-ups start from neutral atoms' density, which in a charged cell draws a harmless warning from VASP's mixer (BRMIX).", "definitions": "A positive shift is to a higher binding energy. It's that between two peaks of one sample, with one Fermi level, in the limit of few defects. A defect that moves the Fermi level also moves all the peaks together, which isn't counted. A charged defect's own potential is counted, with no screening by free carriers or by a nearby defect of the other sign. The initial-state part is from the Kohn–Sham core level in the ground state, and the screening part is the rest, which is negative where the electrons screen the hole better than at the reference. The final state is the one that an SCF with a closed shell reached, and there are no satellites, widths or intensities. Few atoms lie beside a dilute defect, so a shift doesn't show that its peak could be seen. A small v is a vacancy.", "lab_check": "This method missed its lab check, whose mark was a mean miss of 25%. On 36 shifts of a host's atom with one or two known bonds changed, r²SCAN's mean miss was 0.63 eV, or 56% of the measured shifts' mean size (59% in HSE06 and 52% in PBEsol). Of the 34 that were measured at 0.3 eV or more, it gave 33 the right sign and 1 almost no shift, but it gave the smaller shift of Si–H in silicon the wrong sign. All are lines of O, C, Si, Ge or As, so no metal's line was checked, and none was measured at a lone defect in a bulk crystal. They are of the same bond at a surface, at an interface or in a film, where its strain, screening and charge differ. Our shift was too large in 13 of the 14 where our defect was charged (mostly O–H), and too small in 15 of the 22 where it was neutral. On 6 shifts between two forms of a guest, mostly in heavily doped or implanted samples, r²SCAN's mean miss was 2.55 eV (89%), with every sign right. Most of that miss is from two shifts in SiO₂ between forms of opposite charge, which it made about 2.5 times too large.", "known_error": "In our tests in r²SCAN, a cell about twice as large moved 35 shifts at 16 charged defects by a mean 0.02 eV (1.5% of their mean size) and at most 0.08, and 12 shifts at 6 neutral ones by a mean 0.04 eV (6%) and at most 0.15, at a deep defect in silicon. A cutoff of 600 eV with harder PAW files for the light elements moved 20 shifts by a mean 0.01 eV (0.7%). Like atoms' core levels in the perfect cells differ by up to 0.04 eV, and mostly by under 0.01, so a shift of under 0.1 eV means little. Searching 47 defects again, with three times the random moves, found a state that was over 0.1 eV lower at 5 of their 154 stable charges (3%), all in oxides.", "notes": ["With one k-point, atoms that should be alike beside a deep defect in silicon can differ in their places and shifts, and the most shifted of them is the one given. This host's narrow gap probably gives it the same error."], "lines": [{"line": "Y 3d", "atom": "Y1", "which": "the defect's own Y", "neighbours_in_r²SCAN": "10 Ge at 2.69 to 3.65 Å", "Bader_charge_in_r²SCAN_e": 1.6, "against": "the line of Y_Ge(-1) in the same crystal", "note": "With the hole the lowest empty level lies only 0.18 eV in PBEsol above the highest filled one, at this k-point. So some charge may have fallen towards that hole, or another final state may lie close by, and this shift is less sure. With the hole in the reference the lowest empty level lies only 0.19 eV in PBEsol above the highest filled one, at this k-point. So some charge may have fallen towards that hole, or another final state may lie close by, and this shift is less sure.", "shift_eV": {"r²SCAN": -0.49, "HSE06": -0.51, "PBEsol": -0.47}, "agreement_between_methods": "The three methods agree on the sign. They span 0.04 eV, or 8% of their mean size.", "parts_in_r²SCAN_eV": {"initial_state": -0.47, "screening": -0.02}, "alignment_and_images_included_in_r²SCAN_eV": 0.25, "reference_sites_in_r²SCAN": [{"neighbours": "7 Ge at 2.81 to 3.30 Å", "Bader_charge_e": 1.71}]}, {"line": "Ge 2p", "atom": "Ge4", "which": "the Ge whose bonds the defect changes most, or one of several such, which is on or near a site of its own, 2.6 Å from the nearest part of the defect", "neighbours_in_r²SCAN": "3 Ge at 2.40 to 2.63 Å and 1 Y at 2.69 Å", "Bader_charge_in_r²SCAN_e": -0.31, "against": "the line of Ge in the perfect crystal", "note": "With the hole the lowest empty level lies only 0.16 eV in PBEsol above the highest filled one, at this k-point. So some charge may have fallen towards that hole, or another final state may lie close by, and this shift is less sure.", "shift_eV": {"r²SCAN": -0.43, "HSE06": -0.4, "PBEsol": -0.39}, "agreement_between_methods": "The three methods agree on the sign. They span 0.04 eV, or 10% of their mean size.", "parts_in_r²SCAN_eV": {"initial_state": -0.24, "screening": -0.19}, "alignment_and_images_included_in_r²SCAN_eV": 0.13, "reference_sites_in_r²SCAN": [{"neighbours": "4 Ge at 2.45 Å", "Bader_charge_e": 0.0}]}, {"line": "Ge 2p", "atom": "Ge6", "which": "of the Ge at and around the defect, the one with the largest positive initial-state shift, which is on or near a site of its own, 2.9 Å from the nearest part of the defect", "neighbours_in_r²SCAN": "4 Ge at 2.44 to 2.63 Å and 1 Y at 2.89 Å", "Bader_charge_in_r²SCAN_e": -0.19, "against": "the line of Ge in the perfect crystal", "note": "With the hole the lowest empty level lies only 0.19 eV in r²SCAN and 0.14 eV in PBEsol above the highest filled one, at this k-point. So some charge may have fallen towards that hole, or another final state may lie close by, and this shift is less sure.", "shift_eV": {"r²SCAN": 0.24, "HSE06": 0.27, "PBEsol": 0.21}, "agreement_between_methods": "The three methods agree on the sign. They span 0.06 eV, or 25% of their mean size.", "parts_in_r²SCAN_eV": {"initial_state": 0.35, "screening": -0.11}, "alignment_and_images_included_in_r²SCAN_eV": 0.12, "reference_sites_in_r²SCAN": [{"neighbours": "4 Ge at 2.45 Å", "Bader_charge_e": 0.0}]}], "structure_in_r²SCAN": {"shape": "One Y lies between the sites, with 10 Ge at 2.69 to 3.65 Å. A 4-fold site of Ge is empty, 1.64 Å from the Y.", "largest_force_eV_per_Å": 0.03, "triplet_above_the_closed_shell_at_this_structure_and_k_point_eV": 0.24, "references": {"Y_Ge(-1)": "One Ge lies between the sites, with 6 Ge at 2.51 to 2.96 Å and 1 Y at 2.97 Å. One Y lies between the sites, with 7 Ge at 2.81 to 3.30 Å. A 4-fold site of Ge is empty, 1.52 Å from the Ge and 1.45 Å from the Y. Those two atoms are 2.97 Å apart."}, "primitive_cell_Å": ["0.0000 2.8289 -2.8289", "-2.8285 -2.8288 0.0000", "0.0000 2.8289 2.8289"], "supercell_matrix": [[3, 6, 3], [3, 0, 3], [3, 0, -3]], "nearest_image_Å": 17}, "run_times": ["r²SCAN relaxation in VASP, with core levels and a triplet's single point, 2 runs (216 atoms): 1,378 to 1,495 s each on 16 vCPUs (AMD EPYC).", "r²SCAN relaxation of the perfect cell in VASP, with core levels (216 atoms): 403 s on 16 vCPUs (AMD EPYC).", "r²SCAN single point in VASP, and its Bader charges in critic2, 3 runs (216 atoms): 897 to 963 s each on 16 vCPUs (AMD EPYC).", "r²SCAN single points without a core hole and with each, in VASP, from a semilocal warm-up, 5 runs (216 atoms): 778 to 3,508 s each on 16 vCPUs (AMD EPYC).", "HSE06 single point without a core hole, in VASP, from a semilocal warm-up, 6 runs (216 atoms): 1,335 to 2,731 s each on 16 vCPUs (AMD EPYC, Intel Xeon).", "HSE06 single point with a core hole, in VASP, from a semilocal warm-up, 5 runs (216 atoms): 1,874 to 3,161 s each on 16 vCPUs (AMD EPYC).", "PBEsol single points without a core hole and with each, in VASP, from a semilocal warm-up, 5 runs (216 atoms): 334 to 952 s each on 16 vCPUs (AMD EPYC).", "PBEsol single point without a core hole, in VASP, from a semilocal warm-up (216 atoms): 180 s on 16 vCPUs (AMD EPYC)."]}